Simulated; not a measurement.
{"material": "amorphous Zn₄₇Si₂₁Sn₁₇W₁₅ oxide", "family": "amorphous oxide semiconductors", "design": {"base": "Zn", "second": "W", "second_percent": 15, "third": "Si", "third_percent": 21, "fourth": "Sn", "fourth_percent": 17}, "nominal_atomic_percent": {"O": 62.69, "Si": 7.84, "Sn": 6.34, "W": 5.6, "Zn": 17.54}, "method": "One cell of this glass, which learned potentials quenched from the melt and DFT then relaxed. One cell's values scatter about the glass's. Springs kept the hot anions from pairing. So fast a quench leaves more disorder than a real glass has, and the composition may really crystallise or unmix. VASP then calculated the cells in r²SCAN+rVV10 at one k-point, without spin. A cell counts as relaxed if no force is over 0.15 eV/Å. A learned potential proposes how the ions follow a strain or a field, and directions in which it slides are pinned. That can leave one cell's modulus a fifth too high. The moduli are Voigt's averages, an upper bound. Neighbours are counted within 1.32 times the cation's usual distance to its three nearest anions, and their means are over the cations. The mean bond length averages each kind of bond's median. The formation energy is from the elements' crystals and molecules, whose runs had their own cutoff and k-meshes, with no correction. The electrons' responses are plain r²SCAN's. The spectrum is of independent electrons on a finer mesh, with the empty bands raised by HSE06's shift. Tauc's line is fitted where α is 30,000 to 200,000 per cm, and no gap is given where it ends well below the cells' lowest transitions. The index is at 633 nm, from ε∞ in a finite field, with that spectrum's dispersion.", "check_against_measurements": {"summary": "Against measurements on dense films and bulk glasses of oxides and oxynitrides, this method's mean error, and its root-mean-square error in a change, were: density 1% low and 5% (45 cases); Young's modulus 18% low and 21% (29 cases); index 1% high and 3% (34 cases); dielectric constant κ 3% low and 37% (76 cases); Tauc gap 13% low and 23% (31 cases, and 1 with no value). Over amorphous materials of all sorts, they were 1% high and 2% for 50 bond lengths, and 1% high and 13% for 53 coordination numbers. No formation energy or thermal conductivity was compared.", "properties": {"density": {"bar": "met", "least_change_taken_as_resolved": "12%"}, "Young's modulus": {"bar": "missed, with an error in a change of 21% (23% among films), against a bar of 11% and 64% for predicting no change", "least_change_taken_as_resolved": "26%"}, "refractive index": {"bar": "missed, with an error in a change of 4.1% among films, against a bar of 3.5% and 19% for predicting no change", "least_change_taken_as_resolved": "7%"}, "dielectric constant κ": {"bar": "missed, with an error in a change of 37% (45% among films), against a bar of 15% and 90% for predicting no change", "least_change_taken_as_resolved": "57%"}, "mean bond length": {"bar": "missed, with an error in a change of 2.7% among films, against a bar of 2% and 22% for predicting no change", "least_change_taken_as_resolved": "4%"}, "mean coordination number": {"bar": "missed, with an error in a change of 13% (15% among films), against a bar of 10% and 69% for predicting no change", "least_change_taken_as_resolved": "17%"}}}, "atoms_in_the_cell": {"O": 62, "Si": 8, "Sn": 7, "W": 5, "Zn": 17}, "density_g_per_cm3": 5.366, "youngs_modulus_gpa": 84.355, "mean_coordination": 4.568, "mean_bond_length_angstrom": 1.919, "formation_energy_ev_per_atom": -2.071, "static_dielectric_constant": 10.4, "refractive_index": 1.894, "tauc_gap_ev": 3.602, "bulk_modulus_gpa": 80.521, "shear_modulus_gpa": 31.823, "electronic_dielectric_constant": 3.457, "hse06_gap_between_levels_at_gamma_ev": 3.144, "failures": [], "structure_from_the_learned_potential": {"cubic_cell_side_angstrom": 10.844, "positions_angstrom": {"O": [[10.381, 10.805, 2.487], [7.492, 5.638, 6.176], [0.525, 4.335, 3.699], [3.309, 8.512, 5.341], [6.694, 8.137, 6.232], [4.124, 2.829, 0.332], [1.824, 1.687, 8.718], [4.575, 9.372, 7.541], [1.816, 5.704, 1.002], [8.567, 9.761, 4.64], [6.724, 3.486, 0.769], [1.687, 5.416, 6.092], [10.69, 0.353, 10.383], [3.844, 10.473, 9.808], [5.54, 9.389, 3.999], [2.143, 8.571, 10.419], [0.207, 6.872, 9.044], [8.349, 0.3, 1.032], [3.297, 3.205, 4.956], [8.798, 7.061, 4.384], [4.104, 1.196, 3.299], [9.976, 5.1, 5.695], [1.068, 2.93, 0.102], [2.21, 0.013, 1.133], [5.714, 3.239, 8.955], [5.635, 3.698, 3.405], [7.147, 6.31, 0.995], [7.966, 9.01, 2.434], [6.166, 6.652, 3.498], [8.672, 7.349, 7.846], [3.002, 7.126, 8.232], [10.757, 3.477, 8.483], [5.644, 0.352, 0.818], [10.239, 0.834, 7.114], [8.312, 4.712, 9.219], [6.311, 0.485, 8.935], [7.21, 9.147, 10.199], [7.9, 2.823, 7.117], [5.717, 0.945, 5.844], [3.906, 8.87, 1.665], [6.265, 6.466, 8.359], [1.709, 2.048, 2.734], [1.962, 9.689, 7.972], [4.931, 5.143, 10.569], [1.304, 8.32, 1.857], [0.949, 1.846, 5.274], [0.614, 6.889, 4.202], [7.375, 1.164, 3.094], [10.084, 6.006, 1.22], [4.607, 5.383, 6.319], [0.311, 10.136, 5.11], [8.59, 1.998, 9.753], [8.3, 4.537, 3.726], [10.013, 9.415, 8.684], [9.438, 1.311, 4.523], [2.973, 0.32, 5.489], [4.901, 8.312, 9.971], [3.503, 6.216, 3.719], [9.819, 8.406, 0.354], [9.911, 2.694, 1.779], [0.142, 7.964, 6.68], [2.253, 4.363, 9.125]], "Si": [[10.169, 7.876, 8.046], [7.24, 6.937, 7.178], [1.294, 3.077, 9.322], [5.442, 3.577, 10.55], [2.464, 9.222, 1.117], [0.564, 5.427, 4.924], [10.606, 0.757, 5.526], [8.585, 5.55, 4.995]], "Sn": [[4.66, 10.057, 5.641], [7.158, 8.254, 4.267], [0.55, 7.164, 0.232], [9.016, 9.982, 10.434], [0.604, 0.155, 8.523], [0.546, 1.284, 1.263], [6.719, 4.984, 2.39]], "W": [[2.608, 1.752, 4.329], [8.633, 10.738, 3.026], [3.463, 8.735, 8.822], [5.651, 10.272, 10.179], [8.895, 3.255, 8.543]], "Zn": [[5.838, 1.842, 4.067], [10.284, 8.355, 4.845], [5.297, 4.801, 7.901], [4.46, 7.82, 3.153], [1.934, 6.666, 2.791], [3.306, 6.647, 5.773], [1.541, 5.751, 7.966], [0.213, 4.42, 1.645], [6.257, 1.78, 7.498], [8.193, 2.238, 0.86], [4.535, 4.737, 4.554], [3.069, 4.613, 0.1], [9.838, 3.059, 3.76], [1.704, 9.2, 6.029], [3.9, 1.196, 1.36], [6.137, 6.722, 10.262], [8.667, 7.335, 1.481]]}}, "structure_relaxed_by_dft": {"cubic_cell_side_angstrom": 10.807, "positions_angstrom": {"O": [[10.355, 10.765, 2.467], [7.438, 5.6, 6.151], [0.525, 4.318, 3.682], [3.305, 8.486, 5.281], [6.662, 8.111, 6.204], [4.12, 2.808, 0.356], [1.854, 1.666, 8.644], [4.574, 9.339, 7.518], [1.809, 5.693, 0.987], [8.529, 9.719, 4.62], [6.731, 3.462, 0.757], [1.672, 5.389, 6.078], [10.681, 0.318, 10.356], [3.844, 10.455, 9.762], [5.524, 9.387, 3.982], [2.137, 8.543, 10.382], [0.198, 6.843, 9.012], [8.329, 0.301, 1.014], [3.286, 3.209, 4.98], [8.748, 7.014, 4.35], [4.075, 1.166, 3.335], [9.924, 5.061, 5.683], [1.099, 2.91, 0.073], [2.217, 0.025, 1.122], [5.685, 3.215, 8.924], [5.586, 3.679, 3.359], [7.162, 6.279, 0.99], [7.917, 8.989, 2.42], [6.123, 6.62, 3.482], [8.628, 7.301, 7.808], [2.985, 7.09, 8.167], [10.788, 3.51, 8.419], [5.634, 0.339, 0.849], [10.162, 0.89, 7.122], [8.308, 4.682, 9.125], [6.353, 0.481, 8.942], [7.169, 9.061, 10.171], [7.902, 2.803, 7.027], [5.694, 0.961, 5.85], [3.897, 8.845, 1.67], [6.215, 6.45, 8.342], [1.697, 2.047, 2.741], [1.949, 9.644, 7.949], [4.938, 5.125, 10.565], [1.285, 8.308, 1.859], [0.916, 1.882, 5.287], [0.587, 6.87, 4.193], [7.324, 1.157, 3.075], [10.05, 5.986, 1.235], [4.594, 5.384, 6.303], [0.288, 10.127, 5.129], [8.636, 1.983, 9.672], [8.256, 4.493, 3.706], [9.958, 9.385, 8.618], [9.38, 1.305, 4.496], [2.93, 0.317, 5.513], [4.856, 8.268, 9.958], [3.471, 6.18, 3.705], [9.783, 8.39, 0.351], [9.893, 2.685, 1.754], [0.145, 7.922, 6.642], [2.334, 4.338, 9.078]], "Si": [[10.122, 7.836, 8.002], [7.187, 6.901, 7.152], [1.351, 3.065, 9.258], [5.435, 3.551, 10.521], [2.454, 9.196, 1.119], [0.551, 5.404, 4.912], [10.536, 0.786, 5.53], [8.534, 5.509, 4.975]], "Sn": [[4.642, 10.041, 5.628], [7.118, 8.223, 4.241], [0.539, 7.149, 0.232], [8.967, 9.942, 10.367], [0.599, 0.161, 8.488], [0.56, 1.282, 1.252], [6.692, 4.964, 2.37]], "W": [[2.58, 1.761, 4.352], [8.602, 10.714, 3.005], [3.446, 8.693, 8.79], [5.635, 10.227, 10.163], [8.921, 3.235, 8.441]], "Zn": [[5.817, 1.845, 4.066], [10.215, 8.342, 4.824], [5.207, 4.794, 7.912], [4.399, 7.82, 3.197], [1.909, 6.652, 2.787], [3.273, 6.628, 5.769], [1.515, 5.705, 7.95], [0.231, 4.398, 1.631], [6.252, 1.781, 7.499], [8.194, 2.234, 0.811], [4.535, 4.729, 4.543], [3.073, 4.594, 0.131], [9.8, 3.049, 3.734], [1.705, 9.185, 5.994], [3.899, 1.185, 1.396], [6.152, 6.725, 10.24], [8.654, 7.327, 1.522]]}}, "run_times": ["melt and quench on the learned potential PET-MAD-S 1.6 (with VASP's single points, to correct its pressure), 6 runs (99 to 102 atoms): 2,474 to 6,279 s each on 16 vCPUs (AMD EPYC).", "r²SCAN+rVV10 relaxation in VASP, 6 runs (99 to 102 atoms): 1,682 to 8,445 s each on 16 vCPUs (AMD EPYC, Intel Xeon).", "r²SCAN response to a field in VASP, 4 runs (99 to 102 atoms): 2,449 to 4,119 s each on 16 vCPUs (AMD EPYC, Intel Xeon).", "r²SCAN+rVV10 force constants in VASP, 4 runs (99 to 102 atoms): 1,853 to 2,140 s each on 16 vCPUs (AMD EPYC, Intel Xeon).", "r²SCAN+rVV10 elastic constants in VASP, 6 runs (99 to 102 atoms): 2,310 to 4,096 s each on 16 vCPUs (AMD EPYC, Intel Xeon).", "HSE06 levels in VASP, 4 runs (99 to 102 atoms): 252 to 373 s each on 16 vCPUs (AMD EPYC, Intel Xeon).", "r²SCAN optical spectrum in VASP, 4 runs (99 to 102 atoms): 1,080 to 2,328 s each on 16 vCPUs (AMD EPYC, Intel Xeon)."]}